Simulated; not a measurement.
{"formula": "MgTiIrAl", "space_group": "F-43m", "property": "band gap", "method": {"name": "HSE06, without phonons or spin–orbit coupling, but for the values that name the coupling", "program": "dft", "known_error": "In our tests on nine compounds of Pd, Pt or Ir without moments, none an oxide, fluoride or chloride, HSE06 missed the measured gap by 0.3 eV on average, either way."}, "notes": ["In our tests on eight semiconductors of Ru or Ir, HSE06's gaps were 0.3 eV wider than measured on average, and r²SCAN's were the nearer in six.", "The change that spin–orbit coupling makes to the gap is from HSE06 made self-consistent with it."], "values": {"band_gap_eV": 1.62, "gap_type": "indirect", "valence_top_at": "L", "conduction_bottom_at": "X", "least_direct_gap_eV": 1.82, "least_direct_gap_at": "L", "band_gap_with_spin_orbit_eV": 1.55, "least_direct_gap_with_spin_orbit_eV": 1.75}, "structure": {"cell": {"a": 6.215}, "sites": [["Mg", "4a", 0, 0, 0], ["Ti", "4c", 0.25, 0.25, 0.25], ["Ir", "4b", 0.5, 0.5, 0.5], ["Al", "4d", 0.75, 0.75, 0.75]], "relaxed_in": "r²SCAN", "starting_structure": "a calculated one from the Open Quantum Materials Database"}, "ground_state": {"method": "r²SCAN", "program": "dft", "energy_above_hull_meV_per_atom": 7, "band_gap_eV": 1.11, "band_gap_with_spin_orbit_eV": 1.04, "magnetic_order": "none"}, "run_times": {"this_property": ["HSE06 single point with band energies (4 atoms, 6×6×6 k-mesh, bands at 2 k-points): 11 s on 16 vCPUs (AMD EPYC).", "HSE06 single point (4 atoms, 4×4×4 k-mesh): 7 s on 16 vCPUs (AMD EPYC).", "HSE06+SOC single point (4 atoms, 4×4×4 k-mesh): 18 s on 16 vCPUs (AMD EPYC).", "Together these used 9.6 vCPU-minutes."]}}